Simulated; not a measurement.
{"formula": "MnWO4", "space_group": "P2/c", "property": "the optical frequencies, with the atoms that move in each", "method": {"name": "lattice dynamics at Γ, starting from the crystal as relaxed in PBEsol", "program": "our DFT code", "run_in": "PBEsol", "as_run": ["Our DFT code calculated the vibrations at Γ by perturbation theory in PBEsol, for the relaxed crystal, in its magnetic order."], "in_general": "The harmonic frequencies at the zone centre of the primitive cell are calculated in the ground state's own method and magnetic order, for a metal or an insulator. They leave out the longitudinal shift, anharmonicity and the rest of the zone, so they can't show that a crystal is stable. Against 15 or more crystals' measurements, r²SCAN's and HSE06's highest frequency was typically 2 or 3% off, more if soft. Our DFT code gives the force constants, or VASP the forces on displaced atoms, from which our own scripts take them. The scripts impose the crystal's symmetry and the acoustic sum rule, and find the modes."}, "notes": ["Our DFT code calculated the vibrations at Γ by perturbation theory in PBEsol, for the relaxed crystal, in its magnetic order."], "values": {"lowest_optical_vibration_at_Γ_in_cm⁻¹": 97, "highest_vibration_at_Γ_without_the_longitudinal_shift_in_cm⁻¹": 779}, "structure": {"cell": {"a": 4.706, "b": 5.696, "c": 4.963, "beta": 91.07}, "sites": [["Mn", "2e", 0, 0.1745, 0.25], ["W", "2f", 0.5, 0.6773, 0.25], ["O", "4g", 0.2412, 0.1241, 0.5991], ["O", "4g", 0.283, 0.3929, 0.0636]], "relaxed_in": "PBEsol", "starting_structure": "a measured one from the Crystallography Open Database"}, "notes_on_the_results": {"notes": ["Optical vibrations at Γ in cm⁻¹, each with the element that has the largest share of its kinetic energy: 97 (83% W), 126 (61% W), 160 (52% Mn), 164 (45% Mn), 178 (64% O), 182 (81% Mn), 184 (55% Mn), 198 (65% Mn), 218 (67% Mn), 239 (87% O), 266 (67% O), 270 (97% O), 281 (48% O), 291 (60% O), 302 (67% O), 307 (95% O), 328 (90% O), 332 (98% O), 364 (91% O), 387 (97% O), 415 (99% O), 441 (97% O), 456 (96% O), 486 (99% O), 520 (89% O), 522 (99% O), 620 (97% O), 626 (95% O), 653 (98% O), 707 (90% O), 732 (92% O), 778 (96% O), 779 (99% O). In a polar crystal these are the transverse frequencies.", "Each element's frequency in cm⁻¹, if one of its atoms moved in every primitive cell, all in step, with the other atoms held, as a root mean square over sites and directions: Mn 204, W 237 and O 480. The root mean square of all the frequencies at Γ, with the three acoustic ones as zero, is 412 cm⁻¹."]}, "run_times": {"this_calculation": ["Our DFT code, PBEsol DFPT Γ-point phonons with their ground state (24 atoms, 90 k-points, spin-polarised): 11 min on 16 vCPUs (AMD EPYC)."]}}